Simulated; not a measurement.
{"formula": "PdF4", "space_group": "Fdd2", "property": "refractive index and optical absorption", "method": {"name": "r²SCAN by independent particles, moved to HSE06's gap, without excitons, local fields, phonons or spin–orbit coupling", "program": "dft", "known_error": "In our tests on 54 crystals with direct gaps over 1.2 eV, it missed the refractive index measured below the gap by 3% on average, while Abbe numbers were about a quarter too high, and absorption near the edge was often only half the measured."}, "notes": ["If this gap lies between the filled and the empty d levels of Pd, excitations within that shell can absorb light far below it.", "The onsets share the error of HSE06's gap. We have no test on such crystals, and in our tests on nine compounds of Pd, Pt or Ir without moments, none an oxide, fluoride or chloride, HSE06 missed the measured gap by 0.3 eV on average, either way.", "The remaining notes are on the crystal's structure and ground state.", "In our tests on compounds of Rh, Ir, Pd, Pt or Au with oxygen or a halogen, the gap in r²SCAN was typically 30 to 50% narrower than HSE06's, which may itself be too wide."], "caution": "Some of these results are doubtful; see the notes after them.", "values": {"refractive_index_at_long_wavelengths": 1.99, "electronic_permittivity": 3.97, "refractive_index_at_589_nm": 2.1, "refractive_index_at_589_nm_by_polarisation": {"along a": 2.15, "along b": 2.14, "along c": 2.01}, "birefringence_at_long_wavelengths": 0.091, "birefringence_at_589_nm": 0.136, "abbe_number": 9.6, "onset_of_direct_absorption_at_1_per_μm_eV": 3.0, "onset_above_band_gap_eV": 0.02, "onset_of_direct_absorption_at_10_per_μm_eV": 3.19, "direct_absorption_at_589_nm_per_μm": 0, "efficiency_of_an_ideal_solar_cell_0.5_μm_thick_by_direct_absorption_percent": 4.6}, "structure": {"cell": {"a": 9.159, "b": 9.426, "c": 5.794}, "sites": [["Pd", "8a", 0, 0, 0], ["F", "16b", 0.1132, 0.0894, 0.7807], ["F", "16b", 0.1144, 0.0915, 0.2589]], "relaxed_in": "r²SCAN", "starting_structure": "a measured one from the Crystallography Open Database"}, "ground_state": {"method": "r²SCAN", "program": "dft", "energy_above_hull_meV_per_atom": 0, "magnetic_order": "none"}, "notes_on_the_results": {"notes": ["Every transition is moved up by 1.67 eV, which makes the least direct gap 2.98 eV, as in HSE06. That is also its band gap.", "The transition across r²SCAN's least direct gap, at Γ, is forbidden or nearly so: its Kane energy 2|p|²/m is under 0.01 eV. No transition at that point up to 3.0 eV higher has a mean Kane energy of 1 eV.", "Some polarisation reaches 1 per μm at 2.99 eV, and at 3.21 eV all of them do, a spread of 0.22 eV. By axis, it is first reached at 2.99 eV along a, 2.99 eV along b and 3.21 eV along c.", "Up to 10 eV, the mean ε₂, smoothed, has peaks of 3.2 at 3.5 eV and 11 at 6.8 eV.", "Sunlight (AM1.5G) offers 2.0 mA/cm² above the band gap of 2.98 eV, of which a film 500 nm thick on a mirror, with no reflection at its front, absorbs 1.9. With only the radiative loss of a perfect absorber with that gap, a film's efficiency would be 4.6%. That is as uncertain as the absorption near the edge.", "The shift exceeds the gap that it corrects, so the strength of the absorption near the edge is uncertain."]}, "run_times": {"this_property": ["HSE06 single point with band energies (10 atoms, 5×5×5 k-mesh, bands at 3 k-points): 40 s on 16 vCPUs (Intel Xeon).", "r²SCAN single point with independent-particle optics, 2 runs (10 atoms, 5×5×5 k-mesh): 10 s (1 k-point for the optics, 24 empty bands) and 2.5 min (39 empty bands) on 4 vCPUs (AMD EPYC).", "Together these used 21 vCPU-minutes."]}}